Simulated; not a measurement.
{"title": "GaCl₃(g) → GaCl₂* + Cl*, at two top atoms that face each other across a trough (bare Ga and bare As) on GaAs(110)", "sort": "dissociative adsorption", "process": "epitaxy on GaAs from the vapour, or its doping, pretreatment or contamination", "equation": "GaCl₃(g) → GaCl₂* + Cl*", "surface": "GaAs(110): unreconstructed, and the face of cleavage rather than the usual one of growth. It is clean. The site is two top atoms that face each other across a trough (Ga and As), which are bare. In the equation, * marks a group on the surface.", "molecules": ["gallium trichloride"], "series": [{"series": "dissociative adsorption, as the reaction changes (crystal: GaAs; face: (110); cover of the other sites: none; at two top atoms that face each other across a trough (bare Ga and bare As))", "what_changes": "the reaction", "here": "GaCl₃(g) → GaCl₂* + Cl*"}, {"series": "dissociative adsorption, as the site changes (reaction: GaCl₃(g) → GaCl₂* + Cl*; crystal: GaAs; face: (110); cover of the other sites: none)", "what_changes": "the site", "here": "at two top atoms that face each other across a trough (bare Ga and bare As)"}, {"series": "dissociative adsorption, as the crystal changes (reaction: GaCl₃(g) → GaCl₂* + Cl*; face: (110); cover of the other sites: none; site: two top atoms that face each other across a trough)", "what_changes": "the crystal", "here": "GaAs, at two top atoms that face each other across a trough (bare Ga and bare As)"}], "method": {"slab": "The slab has 5 atomic layers, and was built at the bulk's r²SCAN+rVV10 lattice constants. Its lowest layer is held, as is the underside's ending of H. The top's reconstruction and cover were chosen, and weren't tested against others. For this record DFT relaxed all but the 24 held atoms of the slab's 72 (Ga₃₀As₃₀H₁₂), in a periodic cell of 11.98 by 11.30 Å at 90° (1.35 nm²) that is 25 Å high.", "dft": "Plane-wave PAW DFT in our DFT code, with a cutoff of 510 eV (around which the plane waves fade out), a 2×2 mesh of k-points shifted from Γ by 0.5 and 0.5 of a step, Gaussian smearing of 0.02 eV and a dipole correction. Each gas is one molecule in a box, at the same cutoff. Structures were converged on r²SCAN+rVV10's own forces, to 0.03 eV/Å unless a doubt says otherwise, by our optimiser, in which a learned potential only chooses the next point. Each energy is then a single point with a search for lower electronic states, magnetic ones included. The values in HSE06-D3(BJ), rev-vdW-DF2 and RPBE are such single points on r²SCAN+rVV10's structures, and not those methods' own minima or saddles. RPBE has no dispersion term, so can put a state that dispersion binds, as it does a large adsorbed molecule, far too high.", "search": "Paths were searched with the potential PET-MAD (PET-MAD-S 1.6, learned from r²SCAN without spin), with D3(BJ) added. From 2 choices of reacting atoms it relaxed 106 poses with the bonds half made, tried to climb from 17 of them to saddles, and drove the bonds from 10 other starts, and found 14 paths, repeats included. The choices were of these sorts: GaCl₂ goes to the Ga atom and Cl to the As atom; GaCl₂ goes to the As atom and Cl to the Ga atom. One of the lowest paths was then tried in DFT. Each saddle has a negative curvature in DFT, and was followed down on both sides. A lower path, or another reaction altogether, may exist. Any barrier between the gas and the path's start wasn't searched for in DFT.", "zero_point_terms": "They are harmonic, from the vibrations of 12 atoms at and around the reacting bonds, with all the others held. Each is for r²SCAN+rVV10's own states, and needn't suit a method whose value is between others.", "warnings": "The optimiser's points go through the program's interface for dynamics, which can warn of a trajectory's energy whenever the search jumps to an unrelated structure. A real change of electronic state at a given structure shows against its single point, and is then listed as a doubt."}, "known_errors": ["This sort of step missed our check against measurements. Against 3 measured activation energies of hydrides' and HCl's sticking on Si(001) and Ge(001), with zero-point terms added and the lowest of our mechanisms for each, r²SCAN+rVV10 was off by 0.33 eV on average (98% of their mean size), and too low in each. On the same structures the error was 0.26 eV (77%) in HSE06-D3(BJ), 0.21 eV (62%) in rev-vdW-DF2, 0.19 eV (57%) in RPBE. An apparent activation energy of sticking is only a rough measure of the saddle's energy from the gas.", "In 94 random steps of this kind, a second search with two to four times the tries found a path more than 0.1 eV lower, or one with no barrier, in 6, where barriers averaged 1.0 eV. Six slower ones hadn't ended, and neither search can find a mechanism that wasn't among its routes.", "On our structures, mostly of non-metals, VASP's single points repeated 133 of r²SCAN+rVV10's barriers to 0.008 eV on average (1% of their mean size), and 159 reaction energies to 0.012 eV (1%). A finer k-mesh moved such values by under 0.01 eV on average (under 1%), and by 0.17 eV at most.", "Energies are electronic ones, extrapolated to no smearing, with no zero-point, thermal or entropy terms and no spin–orbit coupling. They hold for this slab and coverage, and the slab's size wasn't varied for this case."], "doubts": ["Some of these results are doubtful; see the notes after them."], "reacting_bonds": {"site_and_mechanism": "GaCl₂ goes to the Ga atom and Cl to the As atom", "bonds_to_form": ["Ga73–Ga5", "Cl74–As8"], "bonds_to_break": ["Ga73–Cl74"]}, "outcome": "One saddle was found on the path.", "values": [{"quantity": "barrier"}, {"quantity": "saddle's energy from the gas"}, {"quantity": "reverse barrier"}, {"quantity": "adsorption energy", "definition": "The energy of the adsorbed complex less that of the reactants apart. It's negative where the gas binds, before it reacts. Only places near the reacting sites were searched.", "eV": {"r²SCAN+rVV10": -2.27, "HSE06-D3(BJ)": -2.49, "rev-vdW-DF2": -2.0, "RPBE": -0.97}, "agreement": "The slab's 3 methods with dispersion agree on the sign, and span 0.49 eV, or 22% of r²SCAN+rVV10's value. RPBE, without dispersion, has the same sign as r²SCAN+rVV10.", "zero_point_term_to_add_eV": {"r²SCAN+rVV10": 0.03}}, {"quantity": "reaction energy"}], "states": {"about": "All of these are r²SCAN+rVV10's, unless a key names another method. An atom's number is its place in the cell, and a bonded neighbour is any atom within about 1.3 times the sum of the covalent radii, which at a saddle can be a mere contact. Energies count from the surface before the step, with any arriving gas far away. An imaginary wavenumber is from DFT's curvature along a direction that the optimiser's model gave, so its size is a lower limit. A slab's gap and edges are those of the whole thin slab at its k-points, surface states and underside included, so they aren't the material's own. Those points omit Γ, so they can overstate even the slab's gap, and serve only to compare states. Where a molecule has no bound empty level, its LUMO is a state of its box. The dipole is the whole cell's, and is positive where its positive end is on top.", "in_order": [{"state": "the surface before the step", "is": "a minimum", "bonded_neighbours_Å": {"Ga5": "As17 2.41, As2 2.42, As3 2.42", "As8": "Ga11 2.42, Ga10 2.42, Ga20 2.47"}, "bader_charges_e": {"Ga5": 0.68, "As8": -0.63}, "gap_eV": {"r²SCAN+rVV10": 1.73, "HSE06-D3(BJ)": 2.11}, "band_edges_from_the_vacuum_eV": {"r²SCAN+rVV10": {"highest_filled": -5.48, "lowest_empty": -3.75}, "HSE06-D3(BJ)": {"highest_filled": -5.66, "lowest_empty": -3.54}}, "dipole_e_Å": -0.12}, {"state": "the arriving gas", "is": "a molecule of GaCl₃", "lengths_Å": {"Ga73–Cl74": 2.1}, "bonded_neighbours_Å": {"Ga73": "Cl74 2.10, Cl75 2.10, Cl76 2.10", "Cl74": "Ga73 2.10"}, "bader_charges_e": {"Ga73": 1.61, "Cl74": -0.54}, "homo_lumo_gap_eV": {"r²SCAN+rVV10": 5.66, "HSE06-D3(BJ)": 6.6}}, {"state": "the adsorbed complex", "is": "a minimum off the path, the lowest that was found with the gas whole, which may lie at another site", "energy_eV": -2.27, "lengths_Å": {"Ga73–Cl74": 2.27, "Ga73–As8": 2.42, "Cl74–Ga5": 2.49}, "bonded_neighbours_Å": {"Ga5": "As2 2.42, As17 2.44, As3 2.45, Cl74 2.49", "As8": "Ga73 2.42, Ga11 2.46, Ga10 2.46, Ga20 2.49", "Ga73": "Cl75 2.14, Cl76 2.27, Cl74 2.27, As8 2.42", "Cl74": "Ga73 2.27, Ga5 2.49"}, "bader_charges_e": {"Ga5": 0.81, "As8": -0.77, "Ga73": 1.4, "Cl74": -0.6, "sum over the atoms from the gas": -0.39}, "gap_eV": {"r²SCAN+rVV10": 1.78, "HSE06-D3(BJ)": 2.19}, "dipole_e_Å": -0.5, "other_bonds_since_the_reactants": "Ga4–Cl76, Ga5–Cl74 and As8–Ga73 formed"}, {"state": "the path's start", "is": "a minimum", "energy_eV": -1.77, "lengths_Å": {"Ga73–Ga5": 3.27, "Cl74–As8": 4.32, "Ga73–Cl74": 2.31}, "other_bonds_since_the_reactants": "As3–Ga73, Ga5–Cl74 and Ga6–Cl75 formed"}, {"state": "the saddle", "is": "a saddle", "energy_eV": 0.19, "lengths_Å": {"Ga73–Ga5": 2.58, "Cl74–As8": 2.5, "Ga73–Cl74": 2.58}, "angles_deg": {"Cl74–Ga73–Ga5": 75, "Ga73–Cl74–As8": 155}, "imaginary_wavenumber_per_cm": 149, "bonded_neighbours_Å": {"Ga5": "As2 2.44, As17 2.45, As3 2.48, Ga73 2.58", "As8": "Ga11 2.44, Ga20 2.50, Ga10 2.50, Cl74 2.50", "Ga73": "Cl76 2.14, Cl75 2.41, Cl74 2.58, Ga5 2.58", "Cl74": "As8 2.50, Ga73 2.58"}, "bader_charges_e": {"Ga5": 0.62, "As8": -0.37, "Ga73": 1.01, "Cl74": -0.5, "sum over the atoms from the gas": -0.67}, "gap_eV": {"r²SCAN+rVV10": 0.83, "HSE06-D3(BJ)": 1.1}, "dipole_e_Å": -0.58, "other_bonds_since_the_reactants": "Ga6–Cl75 formed"}, {"state": "the path's end", "is": "a minimum", "energy_eV": -0.58, "lengths_Å": {"Ga73–Ga5": 2.54, "Cl74–As8": 2.19, "Ga73–Cl74": 3.53}, "bonded_neighbours_Å": {"Ga5": "As3 2.45, As17 2.47, As2 2.51, Ga73 2.54", "As8": "Cl74 2.19, Ga11 2.46, Ga10 2.49, Ga20 2.51", "Ga73": "Cl76 2.16, Cl75 2.47, Ga5 2.54, As9 2.80", "Cl74": "As8 2.19"}, "bader_charges_e": {"Ga5": 0.61, "As8": -0.13, "Ga73": 0.84, "Cl74": -0.47, "sum over the atoms from the gas": -0.85}, "gap_eV": {"r²SCAN+rVV10": 1.65, "HSE06-D3(BJ)": 2.06}, "dipole_e_Å": -0.62, "other_bonds_since_the_reactants": "Ga6–Cl75 and As9–Ga73 formed"}]}, "structures": {"about": "Positions in Å of the reacting groups and the atoms that hold them, with the vacuum along +z. The slab is periodic in its plane, so two bonded atoms may be printed a cell apart. The minima and saddles are r²SCAN+rVV10's.", "the path's start": "As2 3.99 1.13 15.48; As3 7.99 1.36 15.09; Ga5 5.85 2.58 14.98; Ga6 10.12 2.58 14.98; As8 3.98 6.78 15.50; As9 7.99 6.79 15.52; Ga10 2.00 7.99 14.83; Ga11 5.98 7.96 14.85; As17 5.97 4.23 13.23; Ga20 3.97 5.63 13.32; Ga73 7.99 2.03 17.39; Cl74 6.24 3.52 17.21; Cl75 9.74 3.52 17.21; Cl76 7.98 1.04 19.27", "the saddle": "As2 4.01 1.14 15.53; As3 7.98 1.00 15.45; Ga5 6.01 2.44 15.04; Ga6 9.91 2.46 15.12; As8 4.04 7.01 15.25; As9 8.01 6.82 15.50; Ga10 1.80 8.06 14.85; Ga11 6.16 8.11 14.77; As17 6.02 4.13 13.27; Ga20 4.02 5.54 13.23; Ga73 7.00 3.52 17.17; Cl74 5.06 5.09 16.48; Cl75 9.38 3.88 17.00; Cl76 6.84 3.14 19.27", "the path's end": "As2 4.12 1.28 15.60; As3 8.00 1.06 15.46; Ga5 6.18 2.68 15.27; Ga6 9.95 2.47 15.16; As8 3.92 7.08 15.05; As9 7.95 6.72 15.44; Ga10 1.68 8.13 14.80; Ga11 6.14 8.10 14.81; As17 6.01 4.11 13.25; Ga20 4.01 5.48 13.12; Ga73 7.19 4.41 16.83; Cl74 3.88 5.63 16.69; Cl75 9.61 3.92 16.98; Cl76 6.93 5.26 18.80"}, "notes_on_the_results": {"doubts": ["The path's start lies 0.50 eV above the adsorbed complex. No path up to it was converged, so a higher saddle may lie there. Or a much easier way may start from that complex."]}, "run_times": ["relaxations with the learned potential PET-MAD and D3(BJ) (72 atoms): 32 s on 8 vCPUs (AMD EPYC).", "search for the step's paths with the learned potential PET-MAD and D3(BJ) (76 atoms): 1,403 s on 16 vCPUs (AMD EPYC).", "r²SCAN+rVV10 relaxation in our DFT code, with the learned potential PET-MAD choosing the steps, 2 runs (72 to 76 atoms): 54 to 68 s each on 16 vCPUs (AMD EPYC).", "r²SCAN+rVV10 single point in our DFT code, with a search for lower electronic states, 5 runs (72 to 76 atoms): 107 to 339 s each on 16 vCPUs (AMD EPYC, AMD EPYC 9755).", "r²SCAN+rVV10 relaxation of a molecule in our DFT code, with the learned potential PET-MAD choosing the steps (4 atoms): 15 s on 8 vCPUs (AMD EPYC).", "r²SCAN+rVV10 single point of a molecule in our DFT code, with a search for lower electronic states (4 atoms): 17 s on 8 vCPUs (AMD EPYC).", "r²SCAN+rVV10 search for saddles and their ends in our DFT code, with the learned potential PET-MAD choosing the steps (76 atoms): 1,522 s on 16 vCPUs (Intel Xeon).", "rev-vdW-DF2 single point of a molecule in our DFT code, with a search for lower electronic states (4 atoms): 13 s on 8 vCPUs (AMD EPYC).", "RPBE single point of a molecule in our DFT code, with a search for lower electronic states (4 atoms): 8 s on 8 vCPUs (AMD EPYC).", "HSE06-D3(BJ) single point of a molecule in our DFT code, with a search for lower electronic states (4 atoms): 15 s on 8 vCPUs (AMD EPYC).", "rev-vdW-DF2 single point in our DFT code, with a search for lower electronic states (72 atoms): 115 s on 16 vCPUs (Intel Xeon).", "RPBE single point in our DFT code, with a search for lower electronic states (72 atoms): 56 s on 16 vCPUs (AMD EPYC).", "HSE06-D3(BJ) single point in our DFT code, with a search for lower electronic states (72 atoms): 862 s on 16 vCPUs (Intel Xeon).", "rev-vdW-DF2 single points on 3 structures in our DFT code, with a search for lower electronic states (76 atoms): 595 s on 16 vCPUs (Intel Xeon Platinum 8488C).", "RPBE single points on 3 structures in our DFT code, with a search for lower electronic states (76 atoms): 478 s on 16 vCPUs (Intel Xeon).", "HSE06-D3(BJ) single points on 3 structures in our DFT code, with a search for lower electronic states (76 atoms): 70 s on one H100.", "r²SCAN+rVV10 force constants by finite differences in our DFT code, 4 runs (72 to 76 atoms): 1,737 to 3,253 s each on 16 vCPUs (Intel Xeon).", "r²SCAN+rVV10 force constants by finite differences in our DFT code (4 atoms): 50 s on 8 vCPUs (AMD EPYC)."]}